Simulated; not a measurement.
{"formula": "Ca2CrF8", "space_group": "P-1", "property": "orbital make-up of the electronic states", "method": {"name": "r²SCAN+U (U = 1 eV on Cr), with Löwdin's projections of the states", "program": "our DFT code", "known_error": "In our tests on eleven compounds of Cr to Ni, VASP's U, which acts on other orbitals than our DFT code's, gave the d states 1 to 9 points more of the valence edge, in one made the lowest empty state another band's, and moved the d states' centre up by up to 0.4 eV and the anion's p down by up to 0.6 in the five where those were compared, while another choice of orbitals often changes a share by 10 to 60% of itself."}, "notes": ["Our DFT code projects the states on free atoms' orbitals, made orthogonal by Löwdin's method, and our own script averages over energy, so counts and shares are approximate.", "A shell's centre is the mean energy of the middle 80% of its filled states, over all its element's atoms, and its marks are the means around their 10% and 90% points. Its count includes its share of the bonds, so a formally empty shell has one too.", "What a shell has below the lowest energy that is counted, as in the 2s bands of N, O and F, is left out, so its count can be short.", "Energies are from the valence-band top, and states are counted down to −12 eV. A shell may have gaps between its marks, so its centre is a mean and needn't be a level. Weight in a distant band can pull a mark far out, and the centre too.", "The U lowers the filled states of the shell that it acts on and raises the empty ones, so these figures depend on its size.", "The shares of the highest filled and the lowest empty state are means over any states that are degenerate with them. Those within 0.3 eV can differ, since a flatter band nearby can outweigh that state.", "The rest of the states lies in shells that aren't named, such as most elements' outer s, or in no orbital, as between the atoms. Most metals' empty p shells aren't projected on, so their neighbours' counts and shares take in part of that weight.", "The empty d shell of Ca is projected on for the shares, and not for the counts.", "The d shell of Ca is wide enough to take in part of the neighbours' states, so its weight in the filled states can be too high.", "The remaining notes are on the crystal's structure and ground state.", "The crystal's structure is within 0.1 Å of space group C2/m.", "In our tests on five chlorides and bromides, the gap in r²SCAN with a U was up to 1.5 eV too narrow. We have tested no fluoride, whose gap may be several eV too narrow.", "r²SCAN+U can choose the wrong magnetic order, or give one to a crystal that really has none.", "With a U, an order of the d orbitals can distort a crystal far more than it really does."], "caution": "The crystal's structure or ground state is in some doubt; see the notes after the results.", "values": {"filled_shells": {"Cr 3d": {"electrons_per_atom": 3.6, "centre_eV": -3.39, "lower_mark_eV": -5.3, "upper_mark_eV": -0.1}, "F 2p": {"electrons_per_atom": 5.6, "centre_eV": -2.63, "lower_mark_eV": -4.7, "upper_mark_eV": -1.0}}, "shares_within_0.3_eV_of_the_valence_band_top_percent": {"Cr 3d": 51, "F 2p": 45, "Ca 3d": 1, "the rest": 3}, "shares_within_0.3_eV_of_the_conduction_band_bottom_percent": {"Cr 3d": 67, "F 2p": 28, "Ca 3d": 1, "the rest": 4}, "shares_of_the_highest_filled_state_percent": {"Cr 3d": 50, "F 2p": 47, "the rest": 3}, "shares_of_the_lowest_empty_state_percent": {"Cr 3d": 66, "F 2p": 29, "Ca 3d": 1, "the rest": 4}, "other_spins_edge_below_the_valence_band_top_eV": 0.76, "other_spins_edge_above_the_conduction_band_bottom_eV": 1.49, "top_and_bottom_have_opposite_spins": false}, "structure": {"cell": {"a": 4.484, "b": 5.907, "c": 5.937, "alpha": 74.55, "beta": 74.68, "gamma": 73.93}, "sites": [["Ca", "2i", 0.3591, 0.336, 0.3458], ["Cr", "1a", 0, 0, 0], ["F", "2i", 0.1909, 0.5879, 0.5977], ["F", "2i", 0.2347, 0.1214, 0.1144], ["F", "2i", 0.257, 0.6982, 0.0554], ["F", "2i", 0.2585, 0.0472, 0.6924]], "relaxed_in": "r²SCAN+U (U = 1 eV on Cr)", "starting_structure": "a guess, made by putting other elements into another crystal's structure, and relaxing or resizing it with learned potentials"}, "ground_state": {"method": "r²SCAN+U", "program": "our DFT code", "energy_above_hull_meV_per_atom": 0, "magnetic_order": "ferromagnetic", "kind_of_order_is_decided_in_this_method": false}, "notes_on_the_results": {"notes": ["The remaining notes are on the crystal's structure and ground state.", "The crystal's relaxation began in space group C2/m with 11 atoms in the primitive cell, and didn't keep that symmetry.", "The magnetic order is undecided, since the lowest states are too close to rank with confidence.", "The electrons with a U may settle in several states, and this is the lowest that a search found in this cell."]}, "run_times": {"this_property": ["Our DFT code, r²SCAN+U single point with density of states, 2 runs (11 atoms, 150 k-points, 1,300-point k-mesh for the density of states, spin-polarised): 63 to 82 s each on 16 vCPUs (AMD EPYC).", "Of these, the runs added for the analysis of the shells (methods run: r²SCAN+U) used 22 vCPU-minutes.", "Of these, the runs added for the analysis of the band edges (methods run: r²SCAN+U) used 17 vCPU-minutes.", "A calculation may also rest on runs that weren't added for it."]}}